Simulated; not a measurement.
{"formula": "C24H36F3NO2", "space_group": "P1", "property": "band gap under pressure", "method": {"name": "r²SCAN+rVV10, from cells of slightly less and more volume with the shape and atoms relaxed, at 0 K", "program": "dft", "known_error": "In our tests of r²SCAN on nine mostly stiff crystals without moments, the gap's dE/d ln V was on average 1.0 eV from the measured one and its dE/dP 7 meV per GPa, though a soft crystal's error per GPa can be many times that."}, "notes": ["Its molecules, chains or layers are only weakly bound to one another, so the modulus, and any slope per GPa, is rough.", "The remaining notes are on the crystal's structure and ground state.", "In a crystal of molecules, the gap in r²SCAN+rVV10 was typically 35 to 45% narrower than by G₀W₀ in our tests."], "caution": "Some of these results are doubtful; see the notes after them.", "structure": {"cell": {"a": 8.023, "b": 8.79, "c": 9.253, "alpha": 69.87, "beta": 73.8, "gamma": 62.84}, "sites": [["C", "1a", 0, 0, 0], ["C", "1a", 0.0026, 0.1772, 0.1464], ["C", "1a", 0.0646, 0.1174, 0.0113], ["C", "1a", 0.1632, 0.2491, 0.6126], ["C", "1a", 0.1774, 0.5338, 0.4], ["C", "1a", 0.1917, 0.1601, 0.4862], ["C", "1a", 0.2067, 0.1768, 0.8883], ["C", "1a", 0.2422, 0.395, 0.5504], ["C", "1a", 0.2495, 0.6786, 0.3637], ["C", "1a", 0.3532, 0.5504, 0.9191], ["C", "1a", 0.4451, 0.6782, 0.8154], ["C", "1a", 0.4588, 0.3153, 0.5242], ["C", "1a", 0.4642, 0.0459, 0.6979], ["C", "1a", 0.4649, 0.6048, 0.3492], ["C", "1a", 0.4934, 0.3737, 1.0008], ["C", "1a", 0.5004, 0.7562, 0.9096], ["C", "1a", 0.5348, 0.4543, 0.4911], ["C", "1a", 0.5341, 0.7474, 0.3269], ["C", "1a", 0.5875, 0.8904, 0.8172], ["C", "1a", 0.7869, 0.7983, 0.7311], ["C", "1a", 0.8149, 0.004, 0.2547], ["C", "1a", 0.8757, 0.9438, 0.121], ["C", "1a", 0.8799, 0.1202, 0.2678], ["C", "1a", 0.9506, 0.3265, 0.6682], ["H", "1a", 0.0232, 0.5926, 0.4091], ["H", "1a", 0.049, 0.952, 0.896], ["H", "1a", 0.0536, 0.268, 0.1562], ["H", "1a", 0.0917, 0.251, 0.4045], ["H", "1a", 0.1528, 0.3211, 0.8614], ["H", "1a", 0.1618, 0.0416, 0.5382], ["H", "1a", 0.1859, 0.7478, 0.457], ["H", "1a", 0.1962, 0.4658, 0.6413], ["H", "1a", 0.2028, 0.7779, 0.2568], ["H", "1a", 0.2326, 0.4705, 0.3032], ["H", "1a", 0.2399, 0.6139, 1.0046], ["H", "1a", 0.2842, 0.5269, 0.8471], ["H", "1a", 0.3326, 0.1241, 0.4179], ["H", "1a", 0.3327, 0.1289, 0.9414], ["H", "1a", 0.3461, 0.7862, 0.7388], ["H", "1a", 0.3744, 0.824, 0.9838], ["H", "1a", 0.4246, 0.2839, 0.0712], ["H", "1a", 0.4902, -0.0015, 0.5954], ["H", "1a", 0.4775, 0.8024, 0.4286], ["H", "1a", 0.4902, 0.8552, 0.2238], ["H", "1a", 0.5089, 0.2564, 0.4243], ["H", "1a", 0.4896, 0.5065, 0.5938], ["H", "1a", 0.5252, 0.5498, 0.247], ["H", "1a", 0.5637, 0.3877, 0.0781], ["H", "1a", 0.5693, 0.6083, 0.7408], ["H", "1a", 0.6049, 0.3088, 0.9156], ["H", "1a", 0.6003, 0.6518, 0.9869], ["H", "1a", 0.6479, 0.0524, 0.8703], ["H", "1a", 0.6895, 0.3929, 0.4746], ["H", "1a", 0.6887, 0.6928, 0.3147], ["H", "1a", 0.7196, 0.9584, 0.3491], ["H", "1a", 0.8262, 0.8534, 0.1095], ["H", "1a", 0.8371, 0.1639, 0.3736], ["H", "1a", 0.8796, 0.4333, 0.5744], ["H", "1a", 0.8939, 0.2257, 0.6996], ["H", "1a", 0.9144, 0.3808, 0.7676], ["O", "1a", 0.5374, 0.1787, 0.6558], ["O", "1a", 0.6205, 0.949, 0.927], ["N", "1a", 0.2627, 0.1137, 0.7472], ["F", "1a", 0.7823, 0.7523, 0.608], ["F", "1a", 0.8867, 0.9, 0.6778], ["F", "1a", 0.8908, 0.6493, 0.8275]], "relaxed_in": "r²SCAN+rVV10", "starting_structure": "a measured one from the Crystallography Open Database"}, "values": {"gap_slope_with_pressure_meV_per_GPa": -32.6, "gap_slope_with_log_volume_eV": 0.35, "least_direct_gap_slope_with_log_volume_eV": 0.27, "hydrostatic_bulk_modulus_GPa": 10.9}, "ground_state": {"method": "r²SCAN+rVV10", "program": "dft", "energy_above_hull_meV_per_atom": 149, "band_gap_eV": 4.26, "magnetic_order": "none"}, "notes_on_the_results": {"notes": ["With 2% less and more volume (steps of 0.02 in ln V), and the shape and atoms relaxed, the pressure changes by +0.24 and −0.20 GPa, which is a bulk modulus of 10.9 GPa. Each 1% of volume changes a by 0.36%, b by 0.36% and c by 0.35%, and the angles too.", "The r²SCAN+rVV10 gap changes by −7 meV when squeezed and by +7 meV when stretched, so dE/d ln V is 0.35 eV and dE/dP is −32.6 meV per GPa.", "The least direct gap changes by −5 meV when squeezed and by +5 meV when stretched, so its dE/d ln V is 0.27 eV and its dE/dP is −24.5 meV per GPa.", "A slope of under 1 eV in the volume is within the method's error, so even its sign is unsure.", "The remaining notes are on the crystal's structure and ground state.", "Its volume ends 9% smaller than in the measured structure from which it began. The calculation leaves out thermal and zero-point expansion."]}, "run_times": {"this_property": ["r²SCAN+rVV10 relaxation in a fixed cell, 11 runs (66 atoms, 80 k-points): from 53 s (1 step) to 4.8 min (9 steps) on 16 vCPUs, summing to 32 min.", "r²SCAN+rVV10 single point with band energies, 3 runs (66 atoms, 3×3×3 k-mesh, bands at 53 k-points): 39 to 41 s each on 16 vCPUs (Intel Xeon), summing to 2.0 min.", "Together these used 9.1 vCPU-hours."]}}